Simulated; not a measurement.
{"formula": "La3YCo", "space_group": "C2/m", "property": "plasma frequency and Fermi velocity", "method": {"name": "r²SCAN", "program": "The DFT code and BoltzTraP2 26.3.1", "known_error": "In our tests on 28 metals, its plasma frequencies missed the measured ones by 13% in the median and were mostly too high, most of all in the magnets Fe and FeSn, at 1.7 and 2.6 times the measured."}, "notes": ["BoltzTraP2 interpolated the bands from 1305 irreducible k-points. The sums over the Fermi surface are at 300 K, without spin–orbit coupling. The plasma frequency is Drude's, unscreened. All electrons are taken to have one mean free path λ, which isn't calculated. Correlations that make electrons heavier are left out.", "The remaining notes are on the crystal's structure and ground state.", "The crystal's structure is within 0.1 Å of space group Immm.", "r²SCAN puts the magnetic metals Cr, Fe and Co too low in energy beside many of their compounds, so one that has been made can seem unstable, most of all where that element is among its competing phases."], "caution": "The crystal's structure or ground state is in some doubt; see the notes after the results.", "values": {"plasma_frequency_eV": 2.31, "rms_fermi_velocity_1e5_m_per_s": 2.61, "resistivity_times_mean_free_path_1e-16_ohm_m2": 26.3, "lowest_plasma_frequency_eV": 2.04, "highest_plasma_frequency_eV": 2.61, "resistivity_times_mean_free_path_along_best_axis_1e-16_ohm_m2": 21.0, "resistivity_times_mean_free_path_along_worst_axis_1e-16_ohm_m2": 30.7}, "structure": {"cell": {"a": 11.1, "b": 10.341, "c": 7.642, "beta": 133.42}, "sites": [["La", "4i", 0.2023, 0, 0.2063], ["La", "8j", 0.0012, 0.2612, 0.7288], ["Y", "4i", 0.2812, 0, 0.7811], ["Co", "4i", 0.4982, 0, 0.3004]], "relaxed_in": "r²SCAN", "starting_structure": "a calculated one from the Alexandria database"}, "ground_state": {"method": "r²SCAN", "program": "dft", "energy_above_hull_meV_per_atom": 46, "magnetic_order": "none"}, "notes_on_the_results": {"notes": ["The plasma frequency is 2.61 eV along b, 2.24 at 2° from the normal to the bc plane and 2.04 at 2° from c, with a root mean square of 2.31. On their own k-mesh, these sums have 0.95 states per eV and atom at the Fermi level.", "The resistivity times λ is 21.0 × 10⁻¹⁶ Ω m² along b, 29.5 at 13° from the normal to the ab plane and 30.7 at 13° from a, with a harmonic mean of 26.3.", "The remaining notes are on the crystal's structure and ground state.", "The crystal's relaxation moved far from the starting structure."]}, "run_times": {"this_property": ["r²SCAN single point with band energies, 7 runs (10 atoms, 144 k-points): from 12 s (bands at 68 k-points) to 77 s (bands at 320 k-points) on 16 vCPUs, summing to 5.0 min.", "BoltzTraP2, band interpolation and Boltzmann transport, 4 runs (10 atoms): from 3 s (8 bands, 68 irreducible k-points) to 10 s (9 bands, 1,305 irreducible k-points) on 4 vCPUs (Intel Xeon), summing to 20 s.", "Together these used 81 vCPU-minutes."]}}